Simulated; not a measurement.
{"formula": "Ti3GaC", "space_group": "C2/m", "property": "relaxed structure and formation energy", "method": {"name": "r²SCAN", "program": "dft", "known_error": "On alloys and other crystals with few anions or none in our tests, it missed measured formation enthalpies by 0.05 eV per atom and volumes by 1.5% on average. Its competing phases and elements may have used any of our builds. Put on one zero, their energies agreed within 0.13 meV per atom in nine of ten, but about one magnetic run in fifty ended in another state."}, "notes": ["A learned potential took the relaxation's first steps, and DFT finished it. No distortion of lower symmetry was looked for, except any that an order of spins or orbitals brings, so the crystal may be unstable against one.", "The hull is built from a list of measured and predicted phases of these elements, in the same method. Most of those were relaxed by a learned potential and then loosely by DFT, which in a few left the potential's cell as it was.", "In our tests the cohesive energies of 22 transition metals missed by 0.4 eV per atom on average, and a compound carries its elements' errors in proportion.", "The states at the Fermi level are averaged over about 0.1 eV.", "A label such as Ti1 counts that element's sites, in the structure's order.", "The formation energy is relative to ω-Ti (lower in r²SCAN than its usual form), α-Ga and graphite."], "structure": {"cell": {"a": 10.648, "b": 3.112, "c": 8.849, "beta": 104.41}, "sites": [["Ti", "4i", 0.1042, 0, 0.1673], ["Ti", "4i", 0.1864, 0, 0.612], ["Ti", "4i", 0.3513, 0, 0.0972], ["Ga", "4i", 0.464, 0, 0.6223], ["C", "4i", 0.269, 0, 0.8536]], "relaxed_in": "r²SCAN", "before_relaxation": {"source": "a calculated one from the Alexandria database", "space_group": "C2/m", "cell": {"a": 10.695, "b": 3.121, "c": 8.908, "beta": 104.48}, "sites": [["Ti", "4i", 0.104, 0, 0.166], ["Ti", "4i", 0.1873, 0, 0.6129], ["Ti", "4i", 0.351, 0, 0.0972], ["Ga", "4i", 0.4635, 0, 0.6227], ["C", "4i", 0.2691, 0, 0.8543]]}}, "values": {"formation_energy_eV_per_atom": -0.679, "energy_above_hull_meV_per_atom": 78, "cohesive_energy_eV_per_atom": 5.58, "band_gap_eV": 0.0, "states_at_fermi_level_per_eV_per_atom": 0.67, "unenhanced_sommerfeld_coefficient_mJ_per_K2_per_mol_of_atoms": 1.58, "density_g_per_cm3": 5.27, "volume_Å3_per_atom": 14.2, "magnetic_order": "none", "dimensions_of_bonding": 3, "is_polar": false, "nearest_neighbours_Å": {"Ti–C": 2.1, "Ga–Ga": 2.47}, "neighbours": {"Ti1": "2 C at 2.10 Å (96° apart), 2 Ga at 2.66 Å and 10 Ti at 2.85 to 3.23 Å", "Ti2": "1 C at 2.10 Å, 5 Ga (2 at 2.76, 2 at 2.85 and 1 at 2.93 Å) and 8 Ti at 3.01 to 3.12 Å", "Ti3": "3 C (1 at 2.12 and 2 at 2.13 Å), 1 Ga at 2.76 Å and 11 Ti at 2.85 to 3.12 Å", "Ga": "3 Ga (1 at 2.47 and 2 at 3.11 Å) and 8 Ti at 2.66 to 2.93 Å", "C": "6 Ti (3 at 2.10, 1 at 2.12 and 2 at 2.13 Å) [CTi₆ octahedron, angles 85 to 96°]"}, "lowest_mixture_of_other_formulas": [{"formula": "Ti5Ga3", "space_group": "I4/mcm", "share_of_atoms": 0.457, "formation_energy_eV_per_atom": -0.507, "structure_is_from": "the Materials Project"}, {"formula": "Ti3C2", "space_group": "Fddd", "share_of_atoms": 0.429, "formation_energy_eV_per_atom": -0.903, "structure_is_from": "Alexandria"}, {"formula": "Ti2GaC", "space_group": "P6_3/mmc", "share_of_atoms": 0.114, "formation_energy_eV_per_atom": -0.852, "structure_is_from": "the Materials Project"}], "energy_above_that_mixture_meV_per_atom": 37}, "notes_on_the_results": {"notes": ["Through its 2 C, Ti1 shares an edge with 1 Ti, and corners with 8 Ti (Ti–C–Ti 89 to 173°). Through its 1 C, Ti2 shares corners with 5 Ti (Ti–C–Ti 91 to 180°). Through its 3 C, Ti3 shares edges with 3 Ti, and corners with 9 Ti (Ti–C–Ti 89 to 180°). That count leaves out Ga.", "The crystal lies 78 meV per atom above another structure of this formula, one from OQMD in space group Cmcm. That structure has a formation energy of −0.757 eV per atom and 14.1 Å³ per atom, and is listed with 10 atoms in its primitive cell. On its own mesh of k-points, that structure's gap is zero in r²SCAN.", "No lower state came from starting with parallel or opposed spins."]}, "run_times": {"relaxation_and_ground_state": ["The learned potential PET-MAD, first guess at the structure, which DFT may not use (10 atoms): 8 s on 4 vCPUs (AMD EPYC).", "r²SCAN single point, 2 runs (10 atoms): 6 s (225 k-points, light settings) and 10 s (80 k-points, spin-polarised) on 4 vCPUs (AMD EPYC).", "r²SCAN single point, 10 runs (10 atoms): from 9 s to 37 s (both of those: 225 k-points, spin-polarised, light settings) on 16 vCPUs (Intel Xeon), summing to 2.8 min.", "r²SCAN relaxation (10 atoms, 288 k-points, 6 steps): 12 s on 16 vCPUs (Intel Xeon).", "r²SCAN single point with band energies (10 atoms, 400 k-points, bands at 501 k-points): 41 s on 16 vCPUs (Intel Xeon).", "Together these used 61 vCPU-minutes."]}}